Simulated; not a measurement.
{"formula": "MnVO4", "space_group": "Pc", "property": "magnetic ordering temperature, exchange couplings and magnons", "method": {"name": "r²SCAN+U (U = 1.7 eV on Mn and 1 eV on V) fit to collinear orders' energies, with a classical Monte Carlo", "program": "The DFT code and UppASD 6.0.2", "known_error": "On oxides and fluorides with a U it was mostly too low, and came within a quarter of the measured ordering temperature for 7 of 9 in our first test but only 1 of 11 in a second, where it gave 0.1 to 2 times the measured one, and it was far too high for a ferromagnetic iodide."}, "notes": ["The couplings are from the energies of collinear orders, with the relaxed crystal held. 20 runs were made, in cells of up to 48 atoms. The k-meshes have 36 to 72 points.", "The Curie–Weiss temperature is much rougher than an ordering temperature, and can have the wrong sign where couplings compete.", "A coupling's neighbours are the number of such pairs that an atom of its first site has, on average.", "With the same couplings, quantum spins S would have mean-field and Curie–Weiss temperatures (S + 1)/S times as large as these classical ones.", "With a U the couplings and magnons may still be too strong. Classical spins order too low, which can hide that in the temperature.", "The remaining notes are on the crystal's structure and ground state.", "In our tests on oxides, the gap in r²SCAN with a U missed measured ones by 0.5 eV on average, and was about as often too wide as too narrow.", "r²SCAN+U can choose the wrong magnetic order, or give one to a crystal that really has none.", "With a U, an order of the d orbitals can distort a crystal far more than it really does."], "caution": "The crystal's structure or ground state is in some doubt; see the notes after the results.", "values": {"curie_temperature_K": 93, "mean_field_temperature_K": 123, "curie_weiss_temperature_K": 123, "model_keeps_the_order": true, "magnon_bandwidth_meV": 26, "spin_wave_stiffness_meV_Å2": 47, "exchange_stiffness_pJ_per_m": 1.2, "mean_spins_with_what_they_induce_μB": {"Mn": 4.0}, "chief_couplings": [{"pair": "Mn–Mn", "distance_Å": 3.56, "neighbours": 2, "J_meV": 2.15}, {"pair": "Mn–Mn", "distance_Å": 3.64, "neighbours": 2, "J_meV": 6.39}, {"pair": "Mn–Mn", "distance_Å": 4.45, "neighbours": 2, "J_meV": 0.9}, {"pair": "Mn–Mn", "distance_Å": 4.82, "neighbours": 2, "J_meV": 3.39}, {"pair": "Mn–Mn", "distance_Å": 5.65, "neighbours": 2, "J_meV": 0.29}, {"pair": "Mn–Mn", "distance_Å": 5.86, "neighbours": 2, "J_meV": 0.7}, {"pair": "Mn–Mn", "distance_Å": 5.9, "neighbours": 2, "J_meV": 1.42}, {"pair": "Mn–Mn", "distance_Å": 6.56, "neighbours": 2, "J_meV": 1.12}, {"pair": "Mn–Mn", "distance_Å": 7.2, "neighbours": 2, "J_meV": -0.26}, {"pair": "Mn–Mn", "distance_Å": 7.31, "neighbours": 2, "J_meV": -0.23}]}, "structure": {"cell": {"a": 4.818, "b": 4.45, "c": 5.654, "beta": 93.32}, "sites": [["Mn", "2a", 0, 0.243, 0], ["V", "2a", 0.4967, 0.2454, 0.6546], ["O", "2a", 0.1894, 0.0238, 0.7176], ["O", "2a", 0.3381, 0.4908, 0.971], ["O", "2a", 0.6563, 0.0019, 0.9714], ["O", "2a", 0.8077, 0.4576, 0.7517]], "relaxed_in": "r²SCAN+U (U = 1.7 eV on Mn and 1 eV on V)", "starting_structure": "a calculated one from the Alexandria database"}, "ground_state": {"method": "r²SCAN+U", "program": "dft", "energy_above_hull_meV_per_atom": 43, "magnetic_order": "ferromagnetic"}, "notes_on_the_results": {"notes": ["They are fitted to E = −Σ J e·e over pairs of unit vectors, so a positive J favours parallel spins. There are 12 couplings, out to 7.3 Å, which take in those of longer bonds. Of the couplings, 2 are too small to tell from none, and taken as none. The fit has no separate term for 4 bonds within that reach, the shortest at 6.12 Å, so their couplings are either missing or taken in by others. The fit misses the energies by 0.25 meV per spin, where those energies span 26 meV per spin.", "All of one atom's couplings add up to: Mn +31.7 meV.", "In the model this order is stable against every small turn, so no spiral, canting or other order lies lower.", "The magnons are from linear spin-wave theory without anisotropy. Their stiffness is the geometric mean of three principal values that run from 34 to 79 meV Å².", "The remaining notes are on the crystal's structure and ground state.", "The crystal's relaxation began in space group Pnc2 with 12 atoms in the primitive cell, and didn't keep that symmetry.", "Another structure of this formula, one from the Materials Project in space group Imma, lies 38 meV per atom below the crystal.", "The gap depends on the magnetic order: on the k-points of the final runs in r²SCAN+U, an order with opposed spins at +17.0 meV per Mn has a gap about 0.5 eV wider than the given order's."]}, "run_times": {"this_property": ["r²SCAN+U single point, 20 runs (spin-polarised): from 27 s (24 atoms, 72 k-points) to 1.9 min (48 atoms, 40 k-points) on 16 vCPUs, summing to 20 min.", "UppASD, classical Heisenberg Monte Carlo temperature scan with the model's ground state and spin waves (4 spins and 40 couplings per cell, supercells of some thousands of spins): 21 s on 16 vCPUs (AMD EPYC).", "Together these used 5.5 vCPU-hours."]}}